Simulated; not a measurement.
{"formula": "Mg6Sb2PN", "space_group": "Fm-3m", "property": "Mössbauer parameters", "of": {"nucleus": "121Sb"}, "method": {"name": "r²SCAN", "program": "dft", "known_error": "In our tests its isomer shifts missed 16 measured ones by 0.5 mm/s on average, and its quadrupole couplings missed 83 measured ones of various elements, three of them Sb's, by 10% in the median."}, "notes": ["The parameters are for atoms at rest. Velocities are for the γ ray of 37.13 keV.", "The isomer shift is against InSb, from the density at the nucleus by a straight line that is fitted to the measured shifts of 16 sites. In our tests that line put InSb itself at +0.47 mm/s, and not at zero. How well it ranks similar crystals hasn't been tested.", "The values leave out spin–orbit coupling.", "The remaining notes are on the crystal's structure and ground state.", "With spin–orbit coupling a gap in r²SCAN is usually too narrow, so it needn't be nearer the real one than the gap without."], "caution": "The crystal's structure or ground state is in some doubt; see the notes after the results.", "values": {"sites": {"Sb": {"isomer_shift_mm_per_s": 0.99, "quadrupole_coupling_mm_per_s": 0}}}, "structure": {"cell": {"a": 9.176}, "sites": [["Mg", "24e", 0.2693, 0, 0], ["Sb", "8c", 0.25, 0.25, 0.25], ["P", "4a", 0, 0, 0], ["N", "4b", 0.5, 0.5, 0.5]], "relaxed_in": "r²SCAN", "starting_structure": "a calculated one from the Alexandria database"}, "ground_state": {"method": "r²SCAN", "program": "dft", "energy_above_hull_meV_per_atom": 65, "magnetic_order": "none"}, "notes_on_the_results": {"notes": ["By Löwdin's projections, Sb's valence shell holds 1.84 s and 4.94 p electrons. These counts move charge from anions to cations, so they compare only between sites with like neighbours, and to about 0.03 electron. In a few test crystals an s electron was worth about −19 mm/s of shift, and a p electron +1.", "The remaining notes are on the crystal's structure and ground state.", "Without spin–orbit coupling, a narrow gap in r²SCAN of a compound of Sb, Te, Hg or Tl can be too wide as well as too narrow."]}, "run_times": {"this_property": ["r²SCAN single point with electric field gradients (10 atoms, 6×6×6 k-mesh): 5 s on 4 vCPUs (AMD EPYC).", "r²SCAN single point (10 atoms, 6×6×6 k-mesh): 6 s on 4 vCPUs (AMD EPYC).", "Together these used 44 vCPU-seconds."]}}